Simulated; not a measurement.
{"formula": "Al2GeO5", "space_group": "P-1", "property": "point defect", "of": {"defect": "Co on Al's site", "site": ["Al", "2i", 0.0446, 0.3177, 0.2971]}, "method": {"name": "HSE06 supercell at one k-point, with the atoms held where r²SCAN left them after a search in PBEsol, and corrected for its size", "program": "VASP 6.6.1, with our DFT code for the band gap and the permittivities, and pydefect 0.10.1 for the correction", "known_error": "Twelve levels of V to Ni in five semiconductors, none an oxide or halide, lay 0.2 eV too near the valence band on average and up to 0.75."}, "notes": ["VASP then ran HSE06 on four of the defect's structures and on the perfect cell, with the atoms held. Those are the states that were stable in r²SCAN or might become so, with any other spin that lay lowest in PBEsol but that neither of the two could hold, and the hybrid hasn't tested any other charge. The valence-band top is the perfect cell's highest level, moved by r²SCAN's step from its k-point to the true top, and the gap of 6.0 eV is HSE06's by our DFT code.", "An electron that might trap itself beside it wasn't sought. Only the nearest neighbours are listed, so longer bonds may be left out.", "The remaining notes are on the crystal's structure and ground state.", "The gap in r²SCAN is typically 20 to 30% too narrow, by our tests."], "caution": "Some of these results are doubtful; see the notes after them.", "structure": {"cell": {"a": 5.641, "b": 7.262, "c": 8.03, "alpha": 73.91, "beta": 89.86, "gamma": 78.86}, "sites": [["Al", "2i", 0.0446, 0.3177, 0.2971], ["Al", "2i", 0.1409, 0.9025, 0.3898], ["Al", "2i", 0.3392, 0.1078, 0.0885], ["Al", "2i", 0.4484, 0.7083, 0.6974], ["Ge", "2i", 0.2059, 0.7015, 0.066], ["Ge", "2i", 0.309, 0.2944, 0.6679], ["O", "2i", 0.048, 0.2918, 0.0597], ["O", "2i", 0.0583, 0.2833, 0.5475], ["O", "2i", 0.1367, 0.8826, 0.631], ["O", "2i", 0.1639, 0.8989, 0.159], ["O", "2i", 0.2519, 0.5117, 0.7326], ["O", "2i", 0.258, 0.4882, 0.2438], ["O", "2i", 0.3215, 0.1185, 0.3183], ["O", "2i", 0.3732, 0.1029, 0.8625], ["O", "2i", 0.4425, 0.7256, 0.4607], ["O", "2i", 0.4465, 0.7171, 0.9284]], "relaxed_in": "r²SCAN", "starting_structure": "a guess, made by putting other elements into another crystal's structure, and relaxing or resizing it with learned potentials"}, "values": {"host_band_gap_eV": 6.04, "stable_charges": [1, 0, -1], "transition_levels": [{"charges": "+1/0", "above_valence_band_eV": 0.82, "below_conduction_band_eV": 5.22}, {"charges": "0/-1", "above_valence_band_eV": 3.2, "below_conduction_band_eV": 2.84}]}, "ground_state": {"method": "r²SCAN", "program": "our DFT code", "energy_above_hull_meV_per_atom": 0, "magnetic_order": "none"}, "notes_on_the_results": {"notes": ["Charges from +2 to −2 were calculated, in a supercell of 96 atoms whose images lie 9.8 Å apart. There, at one mean-value k-point, away from Γ, VASP relaxed 25 defect structures with PBEsol, and then, with r²SCAN, the best at each charge that the defect held. A relaxation stops, often at its first step in the second functional, once it is predicted to gain under 4 meV more in the first or 8 meV in the second, and that gain is counted. One that runs out of steps may have up to 50 meV left. The size correction (after Kumagai and Oba) uses a static permittivity of 8.0 to 9.1 by axis. Of three sites it is on the one that is lowest at a charge of 0, by 0.11 and 0.33 eV in PBEsol. Its other charges were started only there, and on another site its levels may differ. Of the four sites that Al has, only three were calculated.", "As the Fermi level rises through the gap, the defect's charge goes from +1 to 0, then −1. (+1/0) lies 0.82 eV above the valence-band top and 5.22 eV below the conduction-band bottom. (0/−1) lies 3.20 eV above the valence-band top and 2.84 eV below the conduction-band bottom.", "Counting from the valence-band top, the study from r²SCAN's energies, in the same gap, has (+1/0) at 1.44 eV; (0/−1) at 3.88 eV.", "At a charge of 0, it has 6 O at 1.89 to 1.94 Å, where Al had 6 O at 1.85 to 1.97 Å. At a charge of −1, with three unpaired electrons and 91% of the atoms' spin on one Co, it has 6 O at 1.98 to 2.07 Å, where Al had 6 O at 1.85 to 1.97 Å. At a charge of +1, with one unpaired electron and 87% of the atoms' spin on one Co, it has 6 O at 1.86 to 1.90 Å, where Al had 6 O at 1.85 to 1.97 Å.", "At a charge of −2 at least one starting structure didn't settle, or rearranged the whole cell, and is left out. Where Co has a partly filled d or f shell, its levels are less sure, since its structures and spins come from semilocal functionals, and a hybrid too can misplace such a shell.", "HSE06 often makes so wide a gap too narrow, by a few tenths of an eV or, in the widest, by over 2 eV, so levels may lie further from one edge or both than is given, and one just inside the true gap may be missed."]}, "run_times": {"this_property": ["Our DFT code, r²SCAN single point (32 atoms, 36 k-points): 13 s on 16 vCPUs (Intel Xeon).", "Our DFT code, HSE06 single point with band energies (32 atoms, 18 k-points, bands at 1 k-point): 76 s on 16 vCPUs (Intel Xeon).", "Our DFT code, r²SCAN single point with band energies (32 atoms, 60 k-points, bands at 4 k-points): 10 s on 16 vCPUs (Intel Xeon).", "Our DFT code, r²SCAN DFPT Γ-point phonons, permittivity and Born charges with their ground state (32 atoms, 36 k-points, further k-points of its own for the field's response): 1.8 min on 16 vCPUs (AMD EPYC).", "pydefect, finite-size charge corrections, 27 runs: 2 to 4 s each on 4 vCPUs, summing to 58 s.", "Its runs, timed or not, include those on the perfect crystal, and the semilocal search for the defect's structures."]}}